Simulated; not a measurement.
{"formula": "Tl2CaMnBr6", "space_group": "R-3", "property": "magnetic ground state among collinear orders", "method": {"name": "r²SCAN+U+rVV10 (U = 1.7 eV on Mn)", "program": "dft", "known_error": "On oxides and halides with a U in our tests, it told rightly whether a magnet has a net moment or is an antiferromagnet in 158 of 184, missed measured ordered moments by 0.3 μB on average, and gave an order to 10 of 11 that really have none. Its competing phases and elements may have used any of our builds. Put on one zero, their energies agreed within 0.13 meV per atom in nine of ten, but about one magnetic run in fifty ended in another state."}, "notes": ["The moments are spins alone, and a site's is that within a sphere whose radius is about 0.4 of its atom's shortest bond.", "The values with spin–orbit coupling rest on a further run, with no atom moved and the spins started along c. All the others leave it out.", "In our tests on five chlorides and bromides, the gap in r²SCAN with a U was up to 1.5 eV too narrow.", "With spin–orbit coupling a gap in r²SCAN+U+rVV10 is usually too narrow, so it needn't be nearer the real one than the gap without."], "caution": "Some of these results are doubtful; see the notes after them.", "structure": {"cell": {"a": 7.734, "c": 18.15}, "sites": [["Tl", "6c", 0, 0, 0.2646], ["Ca", "3a", 0, 0, 0], ["Mn", "3b", 0, 0, 0.5], ["Br", "18f", 0.0157, 0.4316, 0.2496]], "relaxed_in": "r²SCAN+U+rVV10 (U = 1.7 eV on Mn)", "starting_structure": "a calculated one from the Alexandria database"}, "values": {"magnetic_order": "antiferromagnetic", "kind_of_order_is_decided_in_this_method": true, "net_moment_μB_per_formula_unit": 0.0, "site_moments_μB": {"Mn": [4.55, -4.55]}, "with_spin_orbit": {"sizes_of_spin_moments_μB": {"Mn": 4.55}}, "without_it_on_the_same_k_points": {"sizes_of_spin_moments_μB": {"Mn": 4.55}}, "list_of_orders": [{"order": "the ground state's order (spins opposed in all of the Mn–Mn pairs at 7.52 Å)", "energy_meV_per_magnetic_atom": -1.4}, {"order": "spins opposed in 1/3 of the Mn–Mn pairs at 7.52 Å", "energy_meV_per_magnetic_atom": -1.1}, {"order": "spins opposed in 2/3 of the Mn–Mn pairs at 7.52 Å", "energy_meV_per_magnetic_atom": -0.6}, {"order": "parallel spins", "energy_meV_per_magnetic_atom": 0}]}, "ground_state": {"method": "r²SCAN+U+rVV10", "program": "dft", "energy_above_hull_meV_per_atom": 41}, "notes_on_the_results": {"notes": ["By their coarse meshes of k-points, the list's energies can be several meV off.", "Spins are opposed in all of the Mn–Mn pairs at 7.52 Å and in none at 7.73 Å. The spins form alternating (001) layers, 6.1 Å apart. With its spins parallel, the net moment is 5.00 μB per formula unit, which counts the spin outside the spheres too. The spins lie 7.5 Å or more apart and hardly couple, so they would be paramagnetic at all but the lowest temperatures.", "This is the lowest state found from four collinear starts. The list's distances and energies, per Mn, are from rougher runs with fewer k-points, on the structure relaxed from parallel spins. With the full k-points, and relaxed only where that promised a gain, this state lies 0.9 meV per Mn below parallel spins. Relaxing this order promised next to no gain, so its structure is the one to which the parallel start relaxed."]}}